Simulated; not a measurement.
{"formula": "SrLa2Te4", "space_group": "I-42d", "property": "lattice thermal conductivity", "of": {"temperature_K": 300}, "method": {"name": "the phonons' Boltzmann equation with three-phonon, four-phonon and isotope scattering, and wave-like tunnelling between branches, on forces from r²SCAN+rVV10", "program": "The DFT code, phono3py 4.13 and FourPhonon 1.3, with our own scripts for the force constants", "known_error": "In our test of r²SCAN near 300 K on 44 crystals that are bonded in three dimensions, it lay typically 13% above single crystals' measured values and 50% above polycrystals', and one in ten was off by a factor of 2."}, "notes": ["The crystal is taken as perfectly ordered, and any mixing of its elements on one kind of site, as in a solid solution, would usually lower the conductivity, and greatly if their masses differ widely.", "The conductivity is a mean over directions, for the perfect lattice as it is at 0 K, whether or not that survives to this temperature.", "The force constants were fitted to the forces in 100 randomly displaced supercells, with Born charges found by perturbation theory with r²SCAN.", "The strongest bonds set the cubic forces' share, which says little of a loosely held atom.", "The carriers' medians are weighted by the heat that each mode carries, and that of the free path needn't be the product of the other two. These medians follow whichever modes still carry the heat, so more scattering can raise them.", "Branches are counted from the lowest at each wavevector.", "The phonons' mesh has 686 wavevectors, and a listed mode's share of the heat is that of all its equivalent wavevectors together. The modes nearest Γ also stand for the longer waves that the mesh misses, so their shares, and those of the lowest frequencies, depend on the mesh.", "Tunnelling between branches is in the conductivity, and is left out of the shares of the heat and of the medians.", "Wavevectors q are in the reciprocal axes of the conventional cell.", "The values leave out spin–orbit coupling.", "The remaining notes are on the crystal's structure and ground state.", "The gap in r²SCAN+rVV10 is typically 20 to 30% too narrow, by our tests.", "With spin–orbit coupling a gap in r²SCAN+rVV10 is usually too narrow, so it needn't be nearer the real one than the gap without."], "structure": {"cell": {"a": 9.743, "c": 9.747}, "sites": [["Sr", "4a", 0, 0, 0], ["La", "8d", 0.3722, 0.25, 0.125], ["Te", "16e", 0.0759, 0.1741, 0.3049]], "relaxed_in": "r²SCAN+rVV10", "starting_structure": "a calculated one, made by putting other elements into a structure from the Materials Project or the Crystallography Open Database and relaxing it with the learned potential PET-OMat"}, "values": {"conductivity_W_per_m_K": 1.3, "conductivity_by_axis_W_per_m_K": {"a": 1.3, "b": 1.3, "c": 1.4}, "isotopically_pure_conductivity_W_per_m_K": 1.3, "conductivity_in_100_nm_grains_W_per_m_K": 1.1, "conductivity_by_axis_within_one_100_nm_grain_W_per_m_K": {"a": 1.1, "b": 1.1, "c": 1.1}, "frequency_below_which_heat_is_carried_in_100_nm_grains_cm-1": {"50%": 50, "90%": 110}, "percent_of_heat_by_the_lowest_three_branches_in_100_nm_grains": 53, "lattice_thermal_diffusivity_mm2_per_s": 1.1, "isochoric_heat_capacity_MJ_per_m3_K": 1.23, "heat_carriers": {"median_free_path_nm": 11, "median_speed_km_per_s": 1.7, "median_lifetime_ps": 6.5, "percent_of_heat_capacity_that_carries_half_the_heat": 2.2}, "frequency_below_which_heat_is_carried_cm-1": {"50%": 42, "90%": 108}, "percent_of_heat_by_frequency_cm-1": {"0 to 20": 18, "20 to 40": 30, "40 to 60": 15, "60 to 80": 14, "80 to 100": 9, "100 to 120": 10, "over 120": 5}, "percent_of_heat_by_branch": {"1": 20, "2": 19, "3": 21, "4": 2, "5": 2, "6": 2, "7 to 42": 34}, "modes_that_carry_the_most_heat": [{"branch": 3, "at": "q = (1/7, 0, 1/7)", "equivalent_wavevectors": 8, "frequency_cm-1": 25, "speed_km_per_s": 3.5, "lifetime_ps": 16, "percent_of_heat": 2.9}, {"branch": 3, "at": "q = (1/7, 0, 0)", "equivalent_wavevectors": 4, "frequency_cm-1": 19, "speed_km_per_s": 3.9, "lifetime_ps": 20, "percent_of_heat": 2.5}, {"branch": 1, "at": "q = (1/7, 0, 0)", "equivalent_wavevectors": 4, "frequency_cm-1": 9, "speed_km_per_s": 1.9, "lifetime_ps": 76, "percent_of_heat": 2.2}, {"branch": 2, "at": "q = (1/7, 0, 0)", "equivalent_wavevectors": 4, "frequency_cm-1": 9, "speed_km_per_s": 1.8, "lifetime_ps": 74, "percent_of_heat": 2.1}, {"branch": 3, "at": "q = (1/7, 1/7, 1/7)", "equivalent_wavevectors": 8, "frequency_cm-1": 29, "speed_km_per_s": 3.4, "lifetime_ps": 13, "percent_of_heat": 1.9}, {"branch": 3, "at": "q = (2/7, 1/7, 1/7)", "equivalent_wavevectors": 16, "frequency_cm-1": 42, "speed_km_per_s": 3.3, "lifetime_ps": 7.3, "percent_of_heat": 1.8}, {"branch": 1, "at": "q = (1/7, 0, 1/7)", "equivalent_wavevectors": 8, "frequency_cm-1": 13, "speed_km_per_s": 1.8, "lifetime_ps": 34, "percent_of_heat": 1.7}, {"branch": 3, "at": "q = (1/7, 1/7, 0)", "equivalent_wavevectors": 4, "frequency_cm-1": 25, "speed_km_per_s": 3.5, "lifetime_ps": 15, "percent_of_heat": 1.4}], "heat_capacity_weighted_anharmonic_linewidth_percent_of_frequency": 1.5, "cubic_forces_at_classical_thermal_displacements_percent_of_harmonic": 17, "four_phonon_percent_of_heat_carrying_phonons_scattering": 8, "tunnelling_percent_of_conductivity": 14}, "ground_state": {"method": "r²SCAN+rVV10", "program": "dft", "energy_above_hull_meV_per_atom": 0, "magnetic_order": "none"}, "notes_on_the_results": {"notes": ["The conductivity would be 9% higher without four-phonon scattering, and 1% higher in the relaxation-time approximation.", "Our own correction for the longest sound waves, which phono3py's mesh samples poorly, gives 8% of the conductivity.", "The grains' walls are taken to scatter every phonon. The conductivity in grains includes 0.18 W/(m K) of tunnelling, which was calculated again with the walls' scattering added to the modes' widths. The values by axis within one grain include tunnelling.", "Tunnelling isn't calculated again for the mean values without four-phonon scattering and with one isotope of each element, but is held at 0.18 W/(m K).", "By the fitted force constants, the lowest optical mode at Γ is 65 cm⁻¹, with 65% of its kinetic energy on Te and 35% on La; and the lowest mode of the waves that double the cell, at q = (1/2, 0, 1/2), is 40 cm⁻¹, moving the atoms mostly perpendicular to c, with 57% of its kinetic energy on Te and 40% on La. Under 40 cm⁻¹ the fit can be off by tens of cm⁻¹, and can hide a weak instability. A mode can be low because its atoms are heavy, so these shares needn't show which atom is held most loosely.", "A separate calculation of its harmonic spectrum, by frozen waves, found no imaginary mode at its own wavevectors."]}, "run_times": {"this_property": ["Drawing of randomly displaced supercells: 2 s on 4 vCPUs (AMD EPYC).", "r²SCAN+rVV10 single point, 104 runs: from 11 s (42 atoms, 4 k-points) to 57 s (70 atoms, 9 k-points) on 16 vCPUs (AMD EPYC), summing to 41 min.", "r²SCAN DFPT permittivity and Born charges with their ground state (14 atoms, 32 k-points, further k-points of its own for the field's response): 77 s on 4 vCPUs (Intel Xeon 6975P-C).", "phono3py and FourPhonon, phonon Boltzmann transport with three-phonon scattering and randomly sampled four-phonon processes, after a fit of force constants to given forces (14 atoms, 686 three-phonon q-points): 4.0 min on 16 vCPUs (AMD EPYC).", "Together these used 12 vCPU-hours."]}}